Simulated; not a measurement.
{"formula": "BaB2Se6", "space_group": "Cmce", "property": "band gap under pressure", "method": {"name": "r²SCAN, from cells of slightly less and more volume with the shape and atoms relaxed, at 0 K", "program": "dft", "known_error": "In our tests of r²SCAN on nine mostly stiff crystals without moments, the gap's dE/d ln V was on average 1.0 eV from the measured one and its dE/dP 7 meV per GPa, though a soft crystal's error per GPa can be many times that."}, "notes": ["The remaining notes are on the crystal's structure and ground state.", "The gap in r²SCAN is typically 20 to 30% too narrow, by our tests."], "values": {"gap_slope_with_pressure_meV_per_GPa": -78.8, "gap_slope_with_log_volume_eV": 1.74, "least_direct_gap_slope_with_log_volume_eV": 1.83, "hydrostatic_bulk_modulus_GPa": 22.1}, "structure": {"cell": {"a": 11.398, "b": 7.715, "c": 10.515}, "sites": [["Ba", "4a", 0, 0, 0], ["B", "8d", 0.3867, 0, 0], ["Se", "8f", 0, 0.0993, 0.3634], ["Se", "16g", 0.208, 0.1853, 0.5921]], "relaxed_in": "r²SCAN", "starting_structure": "a measured one from the Crystallography Open Database"}, "ground_state": {"method": "r²SCAN", "program": "dft", "energy_above_hull_meV_per_atom": 4, "band_gap_eV": 2.05, "magnetic_order": "none"}, "notes_on_the_results": {"notes": ["With 2% less and more volume (steps of 0.02 in ln V), and the shape and atoms relaxed, the pressure changes by +0.49 and −0.40 GPa, which is a bulk modulus of 22.1 GPa. Each 1% of volume changes a by 0.27%, b by 0.09% and c by 0.64%.", "The r²SCAN gap changes by −35 meV when squeezed and by +35 meV when stretched, so dE/d ln V is 1.74 eV and dE/dP is −78.8 meV per GPa.", "The least direct gap changes by −37 meV when squeezed and by +36 meV when stretched, so its dE/d ln V is 1.83 eV and its dE/dP is −82.6 meV per GPa."]}, "run_times": {"this_property": ["r²SCAN relaxation in a fixed cell, 8 runs (18 atoms, 96 k-points): from 17 s (2 steps) to 40 s (3 steps) on 16 vCPUs, summing to 3.5 min.", "r²SCAN single point with band energies, 3 runs (18 atoms, 24 k-points, bands at 24 k-points): 10 to 15 s each on 16 vCPUs (AMD EPYC), summing to 35 s.", "Together these used 65 vCPU-minutes."]}}